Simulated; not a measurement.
{"kind": "the pinning of a ferroelectric domain wall by a point defect", "material": "HfO₂", "phase": "the polar orthorhombic phase (Pca2₁), with its long axis a, its polar and spacer layers of oxygen stacked along b, and its polar axis c. Its non-polar parent is taken as the cubic fluorite", "condition": "on its own relaxed lattice", "wall": "head-to-tail 90° wall on (011), a twin that exchanges b and c, by the operation (a,c,b)", "domains": "B is A under the operation (a,c,b) about a cation's site of the cubic fluorite. The tetragonal pattern is the oxygen columns' alternating shift along a.", "route": "As the wall moves, each oxygen stays within its own tetrahedron of cations.", "defect": "La in place of Hf paired with a vacancy of O, with a charge of +1", "site": "at (0.5, 0, 0.5) and (0.25, −0.25, 0.75) of the non-polar parent's cell. The oxygen's site has 3 cation neighbours in A and 3 in B", "method": "Plane-wave PAW DFT at 0 K, with no applied field and no zero-point energy, in our DFT code, whose builds are named with the runs below. The main method is r²SCAN+rVV10, on whose forces the structures were relaxed. The periodic cell has 264 sites and two walls, and is 39 Å long. Its vectors are held at the clean cell's, midway through a step. The defect repeats every 8.8 Å along the wall, one to 74 Å², and every energy is for that area. A uniform background balances its charge, with no correction. Its images make a charged sheet, whose field can attract a wall that is more polarisable than a domain. One wall was put at 4 places, 3.6 Å apart. At each, the defect began on its own site, wherever the switching had carried that, and its diffusion wasn't searched. Deep in a domain the defect lies 11.3 Å or more from either wall. Each time DFT relaxed it, the learned potential PET-MAD then relaxed 11 shaken copies, and DFT tried the lowest other forms that it found, and those from the wall's other places, if any. PET-MAD also relaxed up to 26 starts each time with one nearby oxygen moved by about 1 Å. DFT tried up to three low forms from those, and any like forms from the other places, short of a hop, which lowered none of the structures. Switching carries one part of the defect along, and a wall that leaves it behind wasn't calculated. A wall's stated distance leaves out any slide or lean of under a fifth of a step. At its lowest place, the host's moves and any empty site count from a clean cell whose wall lies only about there, which can shift them by 0.1 Å or more. A climbing elastic band joins each place to the next. It began on the clean wall's path, and on another too where PET-MAD found a lower one from other orders of the moving rows. The values in r²SCAN, PBEsol, LDA and HSE06 are single points on the main method's structures, stretched to each one's own lattice, which tend to agree better than separate relaxations would. Our DFT code's energies are on a shifted 2×2×1 k-mesh, at a cutoff of 540 eV (510 in HSE06). Its search for lower electronic states was on for each of those points, which were closed shells, without spin.", "numerical_checks": "For 55 cases in AlN, GaN and ZnO, a cell of 1.5 or 2 times the area, with longer columns, changed 54 bindings by 0.012 eV on average (7% of their mean size, and 0.15 eV at most, though some under 0.04 eV rose by half or more), and one by 0.22 eV, or 46% (GaN's N vacancy with a charge of +3, which took another form in the wider cell). But the barrier through the defect, less the clean wall's, fell in 46 of the 47 that have one, on average by about 100% of its mean size, and in nine enough to change its sign. For three defects in PbTiO₃, at 2.25 times the area, those two changes were 27% and 87%. For six at HfO₂'s Pbca wall, at twice the area, they were 7% and 104%, and for a charged vacancy the second changed sign. At another of HfO₂'s (010) walls three bindings fell by 8 to 38%, most for a charged vacancy that had held the wall partway through a step. So barriers, and such bindings, hold only for the cell that is named. Other walls of fluorites, and the niobates, hadn't been compared so. In 16 cases VASP's bindings on the same structures differed by 4% on average. Three times as many shaken copies changed none of 15 defects in AlN, HfO₂ and PbTiO₃ by over 1 meV, but shakes can miss a lower form altogether. Only fluorites can have had such starts, and the method says if they did. ", "series": ["The head-to-tail 90° wall on (011), a twin that exchanges b and c, by the operation (a,c,b), moving so that each oxygen stays within its own tetrahedron of cations, in HfO₂, on its own relaxed lattice, with a defect at (0.5, 0, 0.5) and (0.25, −0.25, 0.75) of the non-polar parent's cell, in a supercell of 264 sites, changing the defect", "The head-to-tail 90° wall on (011), a twin that exchanges b and c, by the operation (a,c,b), moving so that each oxygen stays within its own tetrahedron of cations, with La in place of a cation paired with a vacancy of O, with a charge of +1, at (0.5, 0, 0.5) and (0.25, −0.25, 0.75) of the non-polar parent's cell, in a supercell of 264 sites, changing the crystal"], "lab_check": "No measured wall energy, barrier or binding energy was found for HfO₂ or ZrO₂, so these values are unchecked. Of the first twelve 180° walls calculated in Hf₀.₅Zr₀.₅O₂, the main method's lowest is the one that is locally Pbca, which is the one that has been imaged (PMC8814215). That is a weak test, since earlier calculations agree. A preprint's line scans find more La at two of HfO₂'s walls than in the domains (arXiv:2603.15041), and our mark, set beforehand, was that La paired with a vacancy binds by over 0.05 eV at more than half of the walls. It does so at four of the six that were calculated, one of them by only 0.07 eV, and the other two give no binding, since the vacancy hops. That too is weak, as it tests only a sign, and our rule for telling a hop was settled after those runs.", "doubts": ["Some of these results are doubtful; see the notes after them."], "frame": "The wall lies in the xy plane, with the domain A above it and B below, and a step moves it upwards, so that B grows. From the non-polar parent, A's cations are shifted against its anions towards +x, and B's towards −x, and at a 90° wall both towards +z as well. A row is a line of atoms along x.", "meanings": "The binding energy is how far the lowest of the wall's places lies below the defect deep in the domain that it prefers. It's about zero or negative for a defect that repels the wall. It's counted from the named site, and another may be far lower even in a domain. The highest climb is the largest rise from any place to a later one as the wall passes, where steps beyond those calculated are taken to have the clean barrier.", "binding_energy_eV": {"r²SCAN+rVV10": 0.896, "r²SCAN": 0.855, "PBEsol": 0.838, "LDA": 0.882, "HSE06": 0.847}, "energy_deep_in_B_less_that_deep_in_A_eV": {"r²SCAN+rVV10": 0.326, "r²SCAN": 0.279, "PBEsol": 0.271, "LDA": 0.326, "HSE06": 0.24}, "clean_wall's_barrier_eV": {"r²SCAN+rVV10": 0.069, "r²SCAN": 0.064, "PBEsol": 0.079, "LDA": 0.088, "HSE06": 0.06}, "highest_climb_to_pass_the_defect_upwards_and_downwards_eV": {"r²SCAN+rVV10": [1.291, 0.965], "r²SCAN": [1.197, 0.919], "PBEsol": [1.187, 0.916], "LDA": [1.297, 0.97], "HSE06": [1.147, 0.907]}, "agreement": "The methods agree on the sign of the defect's binding energy to the wall, and span 6% of the largest value. The methods agree on the sign of the highest climb to pass the defect, in the harder direction, less the clean wall's barrier, and span 11% of the largest value.", "as_the_wall_passes": {"states": ["defect deep in A", "wall 0.1 Å below the pair's middle", "defect deep in B"], "energies_eV": {"r²SCAN+rVV10": [0.0, -0.896, 0.326], "r²SCAN": [0.0, -0.855, 0.279], "PBEsol": [0.0, -0.838, 0.271], "LDA": [0.0, -0.882, 0.326], "HSE06": [0.0, -0.847, 0.24]}}, "in_r²SCAN+rVV10": {"clean_wall_energy_mJ_per_m2": 348, "single_domain": {"lattice_Å": {"a": 5.231, "b": 5.018, "c": 5.043}, "change_of_polarisation_as_the_wall_passes_by_Berry_phases_µC_per_cm2": 76.6}, "deep_in_A": {"La in place of Hf": {"distances_to_the_nearest_counter_ions_Å": [2.18, 2.26, 2.36, 2.39, 2.39, 2.43, 2.95, 3.32], "Bader_charge": 2.11}, "a vacancy of O": {"distances_of_the_nearest_counter_ions_from_the_empty_site_Å": [2.22, 2.35, 2.42, 3.31]}, "from_the_first_part_to_the_second_Å": [1.16, -1.89, -0.13], "furthest_move_of_a_host_atom": "Hf, by 0.32 Å"}, "deep_in_B": {"La in place of Hf": {"distances_to_the_nearest_counter_ions_Å": [2.23, 2.35, 2.36, 2.36, 2.4, 2.42, 2.44, 3.35], "Bader_charge": 2.14}, "a vacancy of O": {"distances_of_the_nearest_counter_ions_from_the_empty_site_Å": [2.34, 2.38, 2.45, 3.23]}, "from_the_first_part_to_the_second_Å": [2.48, -2.05, -0.16], "furthest_move_of_a_host_atom": "Hf, by 0.32 Å"}, "at_the_lowest_of_the_wall's_places": {"La in place of Hf": {"distances_to_the_nearest_counter_ions_Å": [2.3, 2.31, 2.31, 2.36, 2.38, 2.47, 2.55, 3.37], "Bader_charge": 2.13}, "a vacancy of O": {"distances_of_the_nearest_counter_ions_from_the_empty_site_Å": [2.39, 2.41, 2.48, 2.77]}, "from_the_first_part_to_the_second_Å": [1.75, -1.75, -0.16], "furthest_move_of_a_host_atom": "Hf, by 0.39 Å"}}, "from_the_last_filled_level_to_the_first_empty_one_on_the_k-mesh_deep_in_A_deep_in_B_and_at_the_lowest_place_eV": {"about": "The charged sheet bends the bands across this cell, which can narrow these by 1 eV or more, and in a squat cell its images can widen them. So they're neither the crystal's gap nor a lone defect's level.", "r²SCAN+rVV10": [3.34, 3.58, 3.72], "HSE06": [4.42, 4.66, 4.82], "with_the_walls_and_no_defect": {"r²SCAN+rVV10": 4.98, "HSE06": 6.11}}, "structure_in_r²SCAN+rVV10": {"about": "The atoms within 3.9 Å of the first-named part of the defect at the lowest of the wall's places, in Å from it.", "atoms": ["La 0.000 0.000 0.000", "O 2.015 0.777 -0.796", "O 0.153 -1.435 -1.800", "O -1.908 1.281 -0.217", "O 0.192 1.619 1.709", "O 0.026 -1.311 1.981", "O -1.964 -1.503 0.078", "O -0.200 1.399 -2.124", "O 2.901 -0.796 1.529", "Hf -1.737 2.468 1.703", "O -1.779 0.685 2.903", "Hf 1.606 2.441 -1.968", "Hf 0.167 0.193 3.519", "Hf -1.786 -2.475 -1.815", "Hf -3.565 0.054 -0.057", "Hf -1.612 -2.774 1.724", "Hf -0.011 -0.191 -3.653", "O -3.085 -0.742 -2.001", "Hf 3.751 0.159 -0.033", "Hf 1.818 -2.524 2.105", "Hf -1.844 2.758 -1.802", "Hf 1.889 2.831 1.860"]}, "notes_on_the_results": {"doubts": ["The potential steps by 0.10 V at the wall, and the periodic cell distorts that, which can move this charged defect's energies by about 0.05 eV.", "At 3 of its places the flat wall was no minimum, and all or part of it moved with no barrier.", "The wall rested on only one side of the defect, so no band passes it, and the highest climb is only an estimate from the clean barrier."]}, "run_times": ["r²SCAN+rVV10 relaxation of the unit cell in our DFT code, with starts or steps proposed by the learned potential PET-MAD, and its Berry phases (12 atoms): 73 s on 8 vCPUs (AMD EPYC).", "r²SCAN+rVV10 relaxations and elastic bands of a clean wall in our DFT code, with starts or steps proposed by the learned potential PET-MAD (132 atoms): 3,622 s on 8 vCPUs (AMD EPYC).", "r²SCAN+rVV10 single points in our DFT code, with a search for lower electronic states (132 atoms): 1,053 s on 8 vCPUs (AMD EPYC).", "r²SCAN+rVV10 relaxations and elastic bands of the clean wall in the defect's cell, in our DFT code, with starts or steps proposed by the learned potential PET-MAD (264 atoms): 4,125 s on 32 vCPUs (AMD EPYC).", "r²SCAN+rVV10 relaxations of the defect with the wall at one place, in our DFT code, with starts or steps proposed by the learned potential PET-MAD, 6 runs (263 atoms): 559 to 1,454 s each on 16 vCPUs (AMD EPYC, Intel Xeon).", "r²SCAN+rVV10 relaxations in our DFT code, where the defect's forms at the wall's places differed, from each other's (263 atoms): 5,658 s on 16 vCPUs (AMD EPYC).", "a search by the learned potential PET-MAD for forms of the defect with one anion moved far, and r²SCAN+rVV10 relaxations in our DFT code of any low ones, 6 runs (263 atoms): 305 to 1,361 s each on 16 vCPUs (AMD EPYC, Intel Xeon).", "r²SCAN+rVV10 single points in our DFT code, with a search for lower electronic states, 2 runs (263 to 264 atoms): 1,679 to 2,126 s each on 16 vCPUs (AMD EPYC, Intel Xeon).", "r²SCAN relaxation of the unit cell in our DFT code, with starts or steps proposed by the learned potential PET-MAD, and its Berry phases (12 atoms): 61 s on 8 vCPUs (AMD EPYC).", "r²SCAN single points in our DFT code, with a search for lower electronic states, 2 runs (263 to 264 atoms): 1,904 to 1,973 s each on 16 vCPUs (AMD EPYC).", "PBEsol relaxation of the unit cell in our DFT code, with starts or steps proposed by the learned potential PET-MAD, and its Berry phases (12 atoms): 63 s on 8 vCPUs (AMD EPYC).", "PBEsol single points in our DFT code, with a search for lower electronic states, 2 runs (263 to 264 atoms): 414 to 509 s each on 16 vCPUs (AMD EPYC).", "LDA relaxation of the unit cell in our DFT code, with starts or steps proposed by the learned potential PET-MAD, and its Berry phases (12 atoms): 55 s on 8 vCPUs (AMD EPYC).", "LDA single points in our DFT code, with a search for lower electronic states, 2 runs (263 to 264 atoms): 508 to 582 s each on 16 vCPUs (AMD EPYC).", "HSE06 relaxation of the unit cell in our DFT code, with starts or steps proposed by the learned potential PET-MAD (12 atoms): 63 s on 8 vCPUs (AMD EPYC).", "HSE06 single points in our DFT code, with a search for lower electronic states (264 atoms): 263 s on one H100.", "HSE06 single points in our DFT code, with a search for lower electronic states (263 atoms): 20,614 s on 32 vCPUs (Intel Xeon)."]}